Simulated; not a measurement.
{"formula": "Na2Li(NH2)3", "space_group": "P4_2/m", "property": "point defect", "of": {"defect": "interstitial Na"}, "method": {"name": "HSE06 supercell at one k-point, with the atoms held where r²SCAN left them after a search in PBEsol, and corrected for its size", "program": "VASP 6.6.1, with our DFT code for the band gap and the permittivities, and pydefect 0.10.1 for the correction"}, "notes": ["Charges from +1 to −1 were calculated, in a supercell of 96 atoms whose images lie 8.8 Å apart. There, at one mean-value k-point, away from Γ, VASP relaxed six defect structures with PBEsol, and then, with r²SCAN, the best at each charge that the defect held. A relaxation stops, often at its first step in the second functional, once it is predicted to gain under 4 meV more in the first or 8 meV in the second, and that gain is counted. One that runs out of steps may have up to 50 meV left. The size correction (after Kumagai and Oba) uses a static permittivity of 14.7 to 16.1 by axis.", "Only its likeliest places were calculated, so a lower one may have been missed. Only the nearest neighbours are listed, so longer bonds may be left out.", "The remaining notes are on the crystal's structure and ground state.", "The gap in r²SCAN is typically 20 to 30% too narrow, by our tests."], "caution": "Some of these results are doubtful; see the notes after them.", "structure": {"cell": {"a": 6.2, "c": 10.866}, "sites": [["Na", "2a", 0, 0, 0], ["Na", "2f", 0.5, 0.5, 0.25], ["Na", "4i", 0, 0.5, 0.1425], ["Li", "4j", 0.3578, 0.3473, 0], ["N", "4j", 0.2742, 0.6607, 0], ["N", "8k", 0.2015, 0.7236, 0.3389], ["H", "8k", 0.0557, 0.6554, 0.3586], ["H", "8k", 0.1652, 0.1627, 0.2266], ["H", "8k", 0.2432, 0.3082, 0.4263]], "relaxed_in": "r²SCAN", "starting_structure": "a calculated one from the Materials Project"}, "values": {"host_band_gap_eV": 3.99, "stable_charges": [1, 0], "transition_levels": [{"charges": "+1/0", "above_valence_band_eV": 3.96, "below_conduction_band_eV": 0.03, "kind": "shallow donor"}]}, "ground_state": {"method": "r²SCAN", "program": "our DFT code", "energy_above_hull_meV_per_atom": 0, "magnetic_order": "none"}, "notes_on_the_results": {"notes": ["VASP then ran HSE06 on two of the defect's structures and on the perfect cell, with the atoms held. Those are the states that were stable in r²SCAN or might become so, and the hybrid hasn't tested any other charge. The valence-band top is the perfect cell's highest level, moved by r²SCAN's step from its k-point to the true top, and the gap of 4.0 eV is HSE06's by our DFT code.", "As the Fermi level rises through the gap, the defect's charge goes from +1 to 0. (+1/0) is shallow: no deeper state of its electron was found, and a hydrogen-like model with a calculated band mass of 0.47 free-electron masses binds it by roughly 0.026 eV. No negative state was found to be stable in the gap.", "Counting from the valence-band top, the study from r²SCAN's energies, in the same gap, has (+1/0) shallow, about 0.026 eV from the conduction-band bottom by a hydrogen-like model.", "At a charge of +1, it has 5 H at 2.09 to 2.61 Å, 4 N at 2.22 to 2.39 Å, 4 Na at 2.77 to 2.94 Å and 1 Li at 2.92 Å, and 2 H atoms have moved 1.0 to 1.3 Å away from it.", "In HSE06 some of the charge is in a band at a charge of 0, so that state is left out.", "These further numbers aren't settled. A state at a charge of 0 isn't counted, since some of the charge is in a band. If it is counted, then by HSE06's own states, at +1 and 0, (+1/0) lies 0.21 eV inside the conduction band. The energy of so spread an electron depends on the cell. At its one k-point, the perfect crystal's lowest empty level lies 0.55 eV above the conduction-band bottom, and the electron gains up to 0.16 eV by exchange with itself.", "A shallow level's depth isn't the hybrid's own, since the model takes its mass and permittivity from the study in r²SCAN. HSE06 often makes so wide a gap too narrow, by a few tenths of an eV or, in the widest, by over 2 eV, so levels may lie further from one edge or both than is given, and one just inside the true gap may be missed."], "on_the_method": {"known_error": "This sort of defect wasn't checked systematically, but donors' levels deeper than 0.1 eV were 0.3 eV from measured ones on average, and anion vacancies' 0.5 eV."}}, "run_times": {"this_property": ["Our DFT code, r²SCAN single point (48 atoms, 36 k-points): 14 s on 4 vCPUs (Intel Xeon).", "Our DFT code, HSE06 single point with band energies (48 atoms, 18 k-points, bands at 1 k-point): 89 s on 16 vCPUs (Intel Xeon).", "Our DFT code, r²SCAN single point with band energies (48 atoms, 75 k-points, bands at 4 k-points): 7 s on 16 vCPUs (Intel Xeon).", "Our DFT code, r²SCAN DFPT Γ-point phonons, permittivity and Born charges with their ground state (48 atoms, 36 k-points, further k-points of its own for the field's response): 76 s on 16 vCPUs (AMD EPYC).", "pydefect, finite-size charge corrections, 7 runs: 2 s each on 4 vCPUs, summing to 14 s.", "Its runs, timed or not, include those on the perfect crystal, and the semilocal search for the defect's structures."]}}